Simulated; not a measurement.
{"formula": "Ni2Sc2O7", "space_group": "Fd-3m", "property": "quasiparticle band gap", "method": {"name": "G₀W₀ from r²SCAN with the DFT code's correction for the incomplete basis, without phonons or spin–orbit coupling", "program": "The DFT code, with the basis correction from", "known_error": "In our tests on 9 compounds of Fe, Co or Ni, G₀W₀ from r²SCAN with the basis correction and the self-energy's diagonal alone missed 9 measured band gaps by 0.3 eV on average (by 35% in the median) and by 0.4 at worst, and was too wide in 8 and too narrow in 1. Spin–orbit coupling was included in 7 of those tests."}, "notes": ["If the gap lies between d levels of Ni, it is among the least sure in GW, and can change by over 0.5 eV with the functional that GW starts from."], "values": {"band_gap_eV": 1.52, "gap_type": "indirect", "valence_top_at": "X", "conduction_bottom_at": "Γ", "least_direct_gap_eV": 1.65, "least_direct_gap_at": "Γ", "numerical_error_eV": 0.25, "quasiparticle_weight_at_valence_top": 0.68, "quasiparticle_weight_at_conduction_bottom": 0.68, "gap_between_the_same_states_in_r²SCAN_eV": 1.0, "gap_between_the_same_states_with_bare_exchange_eV": 10.6}, "structure": {"origin_choice": 2, "cell": {"a": 9.452}, "sites": [["Ni", "16c", 0, 0, 0], ["Sc", "16d", 0.5, 0.5, 0.5], ["O", "8b", 0.375, 0.375, 0.375], ["O", "48f", 0.3351, 0.125, 0.125]], "relaxed_in": "r²SCAN+U (U = 2.4 eV on Ni)", "starting_structure": "a guess, made by putting other elements into another crystal's structure, and relaxing or resizing it with learned potentials"}, "ground_state": {"method": "r²SCAN+U", "program": "dft", "energy_above_hull_meV_per_atom": 43, "band_gap_eV": 1.01, "magnetic_order": "none"}, "notes_on_the_results": {"notes": ["G₀W₀ starts from r²SCAN without the U, whose gap on this structure is 1.00 eV.", "On 64 k-points, with the screening and the empty bands cut off at 100 eV, G₀W₀'s gap is an unconverged 1.83 eV between the final edge states. Extrapolating the mesh, from 27 and 64 points, changes that by 0.00 eV. The DFT code's own correction for the incomplete basis, taken from two further runs on that finer mesh, one without it and one with it and with the program's own choice of bands and screening cutoff, changes it by −0.31 eV. The numerical error is about ±0.25 eV, mostly from the basis. The basis's share of that error isn't measured for this crystal, but is taken as 40% of the correction, and at least 0.25 eV.", "The compact d levels of Ni converge very slowly with the basis in GW, so where they form a band edge, the gap rests on the DFT code's correction for that basis, and may be off by a few tenths of an eV.", "As is usual, this G₀W₀ takes only the self-energy's diagonal, and linearises the quasiparticle equation. The weights Z are from the runs without the basis correction.", "The DFT code gives the quasiparticle levels and their correction for the basis, and our own scripts extrapolate them in k-points and interpolate them onto a denser mesh of k-points."]}, "run_times": {"this_property": ["G₀W₀@r²SCAN quasiparticle energies with their ground state (22 atoms, 3×3×3 k-mesh, 579 bands, 100 eV screening cutoff): 14 s on 4 vCPUs (AMD EPYC).", "G₀W₀@r²SCAN quasiparticle energies with their ground state (22 atoms, 4×4×4 k-mesh, 579 bands, 100 eV screening cutoff): 25 s on 16 vCPUs (AMD EPYC).", "r²SCAN+U single point with band energies (22 atoms, 6×6×6 k-mesh, bands at 7 k-points): 15 s on 4 vCPUs (AMD EPYC).", "G₀W₀@r²SCAN quasiparticle energies without the basis correction, with their ground state (22 atoms, 4×4×4 k-mesh, 579 bands, 100 eV screening cutoff): 42 s on 4 vCPUs (Intel Xeon).", "G₀W₀@r²SCAN quasiparticle energies with the basis correction, with their ground state (22 atoms, 4×4×4 k-mesh, 410 bands, 100 eV screening cutoff): 48 s on 4 vCPUs (Intel Xeon).", "Together these used 15 vCPU-minutes."]}}